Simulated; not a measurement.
{"formula": "ScAu6In", "space_group": "C2/m", "property": "Bader charges", "method": {"name": "r²SCAN, with Bader's analysis of the density", "program": "our DFT code", "known_error": "In our tests on over 100 crystals, our DFT code's and VASP's mean charges of an element differed by 0.01 e in the median, and by about 0.3 e at most, in perchlorates, where our DFT code's match a calculation with all the electrons."}, "notes": ["Sites are numbered by element in the order of the structure's list, and are given only where an element's atoms differ by 0.05 e or more.", "A Bader charge is not an oxidation state: in a salt it's usually smaller, and in an alloy it also counts how the atoms share the space.", "Our own script averages the atoms' charges, and gives any maximum of the density on a bond between two like atoms of a non-metal or metalloid to those atoms.", "Electrons between the atoms, as in an electride, count as an atom's unless the density has a maximum there.", "The values leave out spin–orbit coupling."], "structure": {"cell": {"a": 9.339, "b": 4.173, "c": 8.264, "beta": 115.55}, "sites": [["Sc", "2a", 0, 0, 0], ["Au", "4i", 0.242, 0, 0.3677], ["Au", "4i", 0.2576, 0, 0.8816], ["Au", "4i", 0.4975, 0, 0.2482], ["In", "2c", 0, 0, 0.5]], "relaxed_in": "r²SCAN", "starting_structure": "a calculated one from the Alexandria database"}, "values": {"mean_charges_e": {"Sc": 1.72, "Au": -0.44, "In": 0.89}, "charges_of_unlike_sites_e": {"Au1": -0.38, "Au2": -0.47, "Au3": -0.45}, "mean_basin_volumes_Å3": {"Sc": 10.2, "Au": 19.9, "In": 15.7}}, "ground_state": {"method": "r²SCAN", "program": "our DFT code", "energy_above_hull_meV_per_atom": 29, "magnetic_order": "none"}, "run_times": {"this_property": ["Our DFT code, r²SCAN single point with Bader charges (8 atoms, 576 k-points): 14 s on 16 vCPUs (AMD EPYC)."]}}